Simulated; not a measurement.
{"formula": "Tl4GeCl6", "space_group": "Cc", "property": "orbital make-up of the electronic states", "method": {"name": "r²SCAN+rVV10, with Löwdin's projections of the states", "program": "our DFT code", "known_error": "In our tests on 61 crystals, our DFT code and VASP agreed within 0.05 eV on a centre and 1 point on a share nine times in ten, but another choice of orbitals often changes a share by 10 to 60% of itself, and typically moves a centre by 0.1 eV, or by 0.3 for an early metal's d and 0.7 for a metal's p."}, "notes": ["Our DFT code projects the states on free atoms' orbitals, made orthogonal by Löwdin's method, and our own script averages over energy, so counts and shares are approximate.", "A shell's centre is the mean energy of the middle 80% of its filled states, over all its element's atoms, and its marks are the means around their 10% and 90% points. Its count includes its share of the bonds, so a formally empty shell has one too.", "Energies are from the valence-band top, and states are counted down to −17 eV. A shell may have gaps between its marks, so its centre is a mean and needn't be a level. Weight in a distant band can pull a mark far out, and the centre too.", "The shares of the highest filled and the lowest empty state are means over any states that are degenerate with them. Those within 0.3 eV can differ, since a flatter band nearby can outweigh that state.", "The rest of the states lies in shells that aren't named, such as most elements' outer s, or in no orbital, as between the atoms.", "These states are calculated without spin–orbit coupling, which would split Tl 6p.", "The remaining notes are on the crystal's structure and ground state.", "Without spin–orbit coupling, the gap in r²SCAN+rVV10 of a halide of Tl or Pb is typically about 10% too narrow.", "With spin–orbit coupling a gap in r²SCAN+rVV10 is usually too narrow, so it needn't be nearer the real one than the gap without."], "caution": "The crystal's structure or ground state is in some doubt; see the notes after the results.", "values": {"filled_shells": {"Tl 6s": {"electrons_per_atom": 1.9, "centre_eV": -3.25, "lower_mark_eV": -4.8, "upper_mark_eV": -0.4}, "Tl 6p": {"electrons_per_atom": 0.8, "centre_eV": null, "lower_mark_eV": null, "upper_mark_eV": -1.0}, "Ge 4s": {"electrons_per_atom": 1.8, "centre_eV": -5.52, "lower_mark_eV": -10.6, "upper_mark_eV": -0.3}, "Ge 4p": {"electrons_per_atom": 1.7, "centre_eV": null, "lower_mark_eV": null, "upper_mark_eV": -0.6}, "Cl 3p": {"electrons_per_atom": 5.4, "centre_eV": -1.96, "lower_mark_eV": -4.2, "upper_mark_eV": -0.6}}, "shares_within_0.3_eV_of_the_valence_band_top_percent": {"Cl 3p": 63, "Tl 6s": 22, "Ge 4s": 8, "Ge 4p": 4, "Tl 6p": 3, "the rest": 1}, "shares_within_0.3_eV_of_the_conduction_band_bottom_percent": {"Tl 6p": 60, "Ge 4p": 16, "Cl 3p": 10, "Tl 6s": 3, "Ge 4s": 2, "the rest": 8}, "shares_of_the_highest_filled_state_percent": {"Cl 3p": 60, "Tl 6s": 30, "Ge 4s": 4, "Ge 4p": 3, "Tl 6p": 2, "the rest": 1}, "shares_of_the_lowest_empty_state_percent": {"Tl 6p": 53, "Ge 4p": 25, "Cl 3p": 10, "Ge 4s": 2, "Tl 6s": 1, "the rest": 10}}, "structure": {"cell": {"a": 12.64, "b": 6.53, "c": 16.434, "beta": 105.27}, "sites": [["Tl", "4a", 0, 0.2416, 0], ["Tl", "4a", 0.1528, 0.2004, 0.3259], ["Tl", "4a", 0.3289, 0.2092, 0.006], ["Tl", "4a", 0.2507, 0.3082, 0.6864], ["Ge", "4a", 0.4363, 0.2029, 0.2636], ["Cl", "4a", -0.0274, 0.4317, 0.1825], ["Cl", "4a", -0.0198, 0.0693, 0.67], ["Cl", "4a", 0.1263, 0.3065, 0.8501], ["Cl", "4a", 0.2607, 0.3367, 0.5086], ["Cl", "4a", 0.2134, 0.1902, 0.1428], ["Cl", "4a", 0.4454, 0.3794, 0.8752]], "relaxed_in": "r²SCAN+rVV10", "starting_structure": "a calculated one from the Alexandria database"}, "ground_state": {"method": "r²SCAN+rVV10", "program": "our DFT code", "energy_above_hull_meV_per_atom": 55, "magnetic_order": "none"}, "notes_on_the_results": {"notes": ["Part of Tl 6p lies far down, among the s bands, which pull its lower mark down to −14.4 eV, and can pull its centre too, which comes out at −4.45 eV, so neither is given as a value.", "Part of Ge 4p lies far down, among the s bands, which pull its lower mark down to −14.8 eV, and can pull its centre too, which comes out at −4.45 eV, so neither is given as a value.", "The remaining notes are on the crystal's structure and ground state.", "The crystal's relaxation moved far from the starting structure."]}, "run_times": {"this_property": ["Our DFT code, r²SCAN+rVV10 single point with density of states (22 atoms, 5×5×5 k-mesh, 10×10×10 k-mesh for the density of states): 13 min on 16 vCPUs (Intel Xeon)."]}}